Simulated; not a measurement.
{"formula": "TlAgPb2Cl6", "space_group": "R3", "property": "orbital make-up of the electronic states", "method": {"name": "r²SCAN+rVV10, with Löwdin's projections of the states", "program": "our DFT code", "known_error": "In our tests on 61 crystals, our DFT code and VASP agreed within 0.05 eV on a centre and 1 point on a share nine times in ten, but another choice of orbitals often changes a share by 10 to 60% of itself, and typically moves a centre by 0.1 eV, or by 0.3 for an early metal's d and 0.7 for a metal's p."}, "notes": ["Our DFT code projects the states on free atoms' orbitals, made orthogonal by Löwdin's method, and our own script averages over energy, so counts and shares are approximate.", "A shell's centre is the mean energy of the middle 80% of its filled states, over all its element's atoms, and its marks are the means around their 10% and 90% points. Its count includes its share of the bonds, so a formally empty shell has one too.", "Energies are from the valence-band top, and states are counted down to −12 eV, or −17 for Tl 6s, Tl 6p, Pb 6s, Pb 6p and Cl 3p. A shell may have gaps between its marks, so its centre is a mean and needn't be a level. Weight in a distant band can pull a mark far out, and the centre too.", "The shares of the highest filled and the lowest empty state are means over any states that are degenerate with them. Those within 0.3 eV can differ, since a flatter band nearby can outweigh that state.", "The rest of the states lies in shells that aren't named, such as most elements' outer s, or in no orbital, as between the atoms. Most metals' empty p shells aren't projected on, so their neighbours' counts and shares take in part of that weight.", "These states are calculated without spin–orbit coupling, which would split Pb 6p and Tl 6p.", "The remaining notes are on the crystal's structure and ground state.", "r²SCAN+rVV10 puts Cu's and Ag's filled d levels too high, so such a compound's gap is typically 1 to 2 eV too narrow, and can close.", "With spin–orbit coupling a gap in r²SCAN+rVV10 is usually too narrow, so it needn't be nearer the real one than the gap without."], "values": {"filled_shells": {"Tl 6s": {"electrons_per_atom": 2.0, "centre_eV": -3.21, "lower_mark_eV": -4.6, "upper_mark_eV": -0.4}, "Tl 6p": {"electrons_per_atom": 0.7, "centre_eV": null, "lower_mark_eV": null, "upper_mark_eV": -1.3}, "Ag 4d": {"electrons_per_atom": 9.9, "centre_eV": -1.3, "lower_mark_eV": -2.9, "upper_mark_eV": -0.1}, "Pb 6s": {"electrons_per_atom": 2.0, "centre_eV": -6.25, "lower_mark_eV": -8.2, "upper_mark_eV": -0.8}, "Pb 6p": {"electrons_per_atom": 1.2, "centre_eV": null, "lower_mark_eV": null, "upper_mark_eV": -1.7}, "Cl 3p": {"electrons_per_atom": 5.5, "centre_eV": -2.21, "lower_mark_eV": -3.7, "upper_mark_eV": -0.6}}, "shares_within_0.3_eV_of_the_valence_band_top_percent": {"Ag 4d": 46, "Cl 3p": 46, "Tl 6s": 3, "Pb 6s": 2, "Pb 6p": 1, "Tl 6p": 1, "the rest": 1}, "shares_within_0.3_eV_of_the_conduction_band_bottom_percent": {"Pb 6p": 62, "Tl 6p": 15, "Cl 3p": 8, "the rest": 15}, "shares_of_the_highest_filled_state_percent": {"Cl 3p": 65, "Pb 6s": 22, "Ag 4d": 8, "Pb 6p": 3, "Tl 6s": 1, "the rest": 1}, "shares_of_the_lowest_empty_state_percent": {"Pb 6p": 66, "Tl 6p": 12, "Cl 3p": 7, "the rest": 16}}, "structure": {"cell": {"a": 7.45, "c": 18.708}, "sites": [["Tl", "3a", 0, 0, 0], ["Ag", "3a", 0, 0, 0.4829], ["Pb", "3a", 0, 0, 0.2714], ["Pb", "3a", 0, 0, 0.7833], ["Cl", "9b", 0.0361, 0.3459, 0.5433], ["Cl", "9b", 0.0353, 0.6191, 0.0418]], "relaxed_in": "r²SCAN+rVV10", "starting_structure": "a calculated one from the Alexandria database"}, "ground_state": {"method": "r²SCAN+rVV10", "program": "our DFT code", "energy_above_hull_meV_per_atom": 81, "magnetic_order": "none"}, "notes_on_the_results": {"notes": ["Part of Tl 6p lies far down, among the s bands, which pull its lower mark down to −14.6 eV, and can pull its centre too, which comes out at −5.08 eV, so neither is given as a value.", "Part of Pb 6p lies far down, among the s bands, which pull its lower mark down to −14.5 eV, and can pull its centre too, which comes out at −4.72 eV, so neither is given as a value."]}, "run_times": {"this_property": ["Our DFT code, r²SCAN+rVV10 single point with density of states (10 atoms, 4×4×4 k-mesh, 9×9×9 k-mesh for the density of states): 38 s on 16 vCPUs (Intel Xeon)."]}}